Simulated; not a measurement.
{"formula": "ScTaV2O6", "space_group": "R3", "property": "refractive index and optical absorption", "method": {"name": "r²SCAN+U by independent particles, moved to HSE06's gap, without excitons, local fields, phonons or spin–orbit coupling", "program": "dft", "known_error": "We have no test on magnets, and in our tests on 54 other crystals with direct gaps over 1.2 eV, it missed the refractive index measured below the gap by 3% on average."}, "notes": ["In a magnet one shift for all transitions is crude, and those within an ion's own shell, which colour many such crystals, are missing.", "Spin–orbit coupling, which is left out, narrows the band gap by an estimated 0.05 eV, and may move the onsets by as much.", "HSE06 can hold up moments and open a false gap in a compound that is really a metal, as many with one d electron or a mixed valence are.", "The onsets share the error of HSE06's gap. In our tests on seven magnetic oxides of Ti or V, HSE06's gap was 0.9 to 2.2 eV wider than the measured one.", "Coordinates of k are in the reciprocal axes of the conventional cell.", "The remaining notes are on the crystal's structure and ground state.", "In our tests on oxides, the gap in r²SCAN with a U missed measured ones by 0.5 eV on average, and was about as often too wide as too narrow.", "r²SCAN+U can choose the wrong magnetic order, or give one to a crystal that really has none."], "caution": "The crystal's structure or ground state is in some doubt; see the notes after the results.", "values": {"refractive_index_at_long_wavelengths": 2.34, "electronic_permittivity": 5.47, "refractive_index_at_589_nm": 2.58, "refractive_index_at_589_nm_by_polarisation": {"across c": 2.61, "along c": 2.53}, "birefringence_at_long_wavelengths": 0.043, "birefringence_at_589_nm": 0.072, "abbe_number": null, "onset_of_direct_absorption_at_1_per_μm_eV": 2.66, "onset_above_band_gap_eV": 0.27, "onset_of_direct_absorption_at_10_per_μm_eV": 2.74, "direct_absorption_at_589_nm_per_μm": 0, "efficiency_of_an_ideal_solar_cell_0.5_μm_thick_by_direct_absorption_percent": 8.4}, "structure": {"cell": {"a": 5.225, "c": 14.32}, "sites": [["Sc", "3a", 0, 0, 0], ["Ta", "3a", 0, 0, 0.4961], ["V", "3a", 0, 0, 0.2979], ["V", "3a", 0, 0, 0.7978], ["O", "9b", 0.0304, 0.6892, 0.5613], ["O", "9b", 0.0417, 0.3651, 0.0658]], "relaxed_in": "r²SCAN+U (U = 1 eV on V)", "starting_structure": "a calculated one from the Alexandria database"}, "ground_state": {"method": "r²SCAN+U", "program": "dft", "energy_above_hull_meV_per_atom": 6, "magnetic_order": "ferrimagnetic"}, "notes_on_the_results": {"notes": ["Every transition is moved up by 0.80 eV, which makes the least direct gap 2.65 eV, as in HSE06. The band gap in HSE06 is 2.39 eV, and without phonons nothing is absorbed between the two.", "The transition across r²SCAN+U's least direct gap, at a point near k = (0.16, 0.36, 0.78), is weak: its Kane energy 2|p|²/m is 0.02 eV, as a mean over polarisations (0.03 across c and 0.00 along c). No transition at that point up to 3.0 eV higher has a mean Kane energy of 1 eV. But absorption is strong just above that gap, so the transition across the least direct gap doesn't describe the edge.", "The polarisations' onsets lie close together: their spread, from where one reaches 1 per μm to where all do, is 0.01 eV.", "Up to 10 eV, the mean ε₂, smoothed by 0.1 eV, has peaks of 8.6 at 3.1 eV, 3.1 at 4.2 eV and 0.45 at 5.0 eV.", "The mean index rises by 0.4052 from 656 to 486 nm, for an Abbe number of 3.9, which doesn't count, since the crystal absorbs at or near those wavelengths.", "Sunlight (AM1.5G) offers 7.6 mA/cm² above the band gap of 2.39 eV, of which a film 500 nm thick on a mirror, with no reflection at its front, absorbs 4.4 by direct transitions. With only the radiative loss of a perfect absorber with that gap, a film's efficiency would be 8.4%.", "The remaining notes are on the crystal's structure and ground state.", "The lowest calculated mixture of competing phases rests on the fitted energy of V, with which that metal's compounds are usually off by 0.1 eV for each of its atoms, and seldom by over 0.3. Alloys and other metal-rich compounds of V are left out in r²SCAN+U, and one of them might lower the mixture.", "Its opposed V moments are equal, as in an antiferromagnet, and it counts as ferrimagnetic only because no symmetry relates their sites."]}, "run_times": {"this_property": ["HSE06 single point with band energies (10 atoms, 4×4×4 k-mesh, bands at 4 k-points, spin-polarised): 36 s on 16 vCPUs (AMD EPYC).", "r²SCAN+U single point with independent-particle optics (10 atoms, 7×7×7 k-mesh, 90 bands, k·p interpolation between the k-points, spin-polarised): 2.0 min on 4 vCPUs (AMD EPYC).", "r²SCAN+U single point with independent-particle optics (10 atoms, 7×7×7 k-mesh, 1 k-point for the optics, 35 empty bands, spin-polarised): 89 s on 4 vCPUs (AMD EPYC).", "Together these used 23 vCPU-minutes."]}}